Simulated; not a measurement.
{"formula": "Li4AlIrO6", "space_group": "C2", "property": "band gap", "method": {"name": "HSE06, without phonons or spin–orbit coupling", "program": "dft", "known_error": "In our one test on a magnet of a 4d or 5d metal HSE06's gap was about 2 eV wider than the measured one, and in 44 magnetic insulators of 3d metals it missed by 0.7 eV on average."}, "notes": ["The least direct gap is taken within one spin.", "HSE06's band edges were sought on its k-mesh, at points where the ground state's bands lie at or near their edges, and where its own levels pointed to a narrower gap. So a place that symmetry doesn't fix is usually taken from those bands, and is only rough.", "HSE06 with spin–orbit coupling isn't set up here for magnets.", "Spin–orbit coupling, which is left out, may change this gap.", "Coordinates of k are in the reciprocal axes of the conventional cell.", "The remaining notes are on the crystal's structure and ground state.", "Without a U, r²SCAN can turn an insulating oxide or halide with moments into a metal.", "The magnetic orders were compared without spin–orbit coupling, which is strong on Ir, and can change which is lowest.", "r²SCAN can give a metal moments that are too large, or that the real one lacks, and can choose the wrong order."], "caution": "Some of these results are doubtful; see the notes after them.", "structure": {"cell": {"a": 5.012, "b": 8.692, "c": 5.037, "beta": 109.6}, "sites": [["Li", "2a", 0, 0, 0], ["Li", "2a", 0, 0.321, 0], ["Li", "2a", 0, 0.6581, 0], ["Li", "2b", 0, 0.1586, 0.5], ["Al", "2b", 0, 0.4932, 0.5], ["Ir", "2b", 0, 0.8262, 0.5], ["O", "4c", 0.221, 0.6544, 0.7291], ["O", "4c", 0.2385, 0.4847, 0.275], ["O", "4c", 0.2473, 0.3394, 0.7246]], "relaxed_in": "r²SCAN", "starting_structure": "a calculated one from the Open Quantum Materials Database"}, "values": {"band_gap_eV": 1.11, "gap_type": "indirect", "valence_top_at": "near k = (0.11, 1, −0.51)", "conduction_bottom_at": "zone-boundary point k = (0, 1, 0)", "least_direct_gap_eV": 1.17, "least_direct_gap_at": "zone-boundary point k = (0, 1, 0.5)", "band_gap_with_spin_orbit_eV": null}, "ground_state": {"method": "r²SCAN", "program": "dft", "energy_above_hull_meV_per_atom": 18, "band_gap_eV": 0.0, "band_gap_with_spin_orbit_eV": 0.0, "magnetic_order": "ferromagnetic", "kind_of_order_is_decided_in_this_method": false}, "notes_on_the_results": {"notes": ["Both edges belong to the minority spin.", "HSE06 can hold up moments and open a false gap in a compound of a 4d or 5d metal that is really a metal, as many ruthenates and molybdates are.", "The structure was relaxed as a metal's, since r²SCAN leaves it no gap.", "The remaining notes are on the crystal's structure and ground state.", "The magnetic order is undecided, since the lowest states are too close to rank with confidence.", "Spin–orbit coupling takes the ground state's density of states at the Fermi level from 0.11 to 0.17 per eV per atom.", "By the formula's charges, its Ir has four 5d electrons, and in an octahedron spin–orbit coupling usually leaves such an ion with no moment (J = 0). So the real crystal may well have no moments on Ir, and no order of them. In our tests K₂OsBr₆ and Ba₂YIrO₆ kept their moments even with the coupling, though both are really non-magnetic (Warzanowski et al., doi:10.1103/PhysRevB.108.125120, 2023; and Hammerath et al., arXiv:1707.06027, 2017)."]}, "run_times": {"this_property": ["HSE06 single point with band energies (12 atoms, 135 k-points, bands at 13 k-points, spin-polarised): 71 s on 16 vCPUs (Intel Xeon)."]}}